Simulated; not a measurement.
{"material": "amorphous Al₁O₀.₃₃N₀.₇₈ on GaN", "family": "amorphous insulators on GaN and silicon carbide", "design": {"channel": "GaN", "host": "Al", "guest": null, "share": 0.4, "nitrogen": 0.7}, "what": "one cell of amorphous Al₁O₀.₃₃N₀.₇₈", "formula": "Al64N50O21", "method": "Quenched from the melt with the learned potential PET-MAD, which also gave the vibrations, and relaxed with its cell in r²SCAN (our DFT code). The gap with vibrations is from one snapshot, so its difference from the gap at rest is noisy. A gap is at Γ. It passes over one filled level for every 20 anions, and up to as many empty ones that are spread over fewer than ten atoms. Our DFT code is version 0.2.0, and VASP is version 6.6.1, in our patched build r10. PET-MAD gives forces in two ways, as the gradient of its energy and by a quicker direct prediction, which needn't agree with it. This cell was quenched with the gradient, and the glasses in the method's own check against measurements with the direct forces. The optical permittivity is from r²SCAN in VASP.", "check_against_measurements": {"summary": "Barriers for holes were compared with 18 photoemission values from three groups, mostly of simple oxides on GaN. A change of insulator within one group's values was 0.63 eV off, against 1.03 eV for predicting no change, but among the metal oxides alone it was hardly better than predicting no change. Barriers for electrons failed the same check (1.6 eV off, no better than no change), and oxynitrides, the interface's own dipole and the other properties are unchecked.", "properties": {"barrier for holes": {"bar": "missed, with an error in a change of 0.63 eV, where 0.5 was allowed and predicting no change gives 1.03", "least_change_taken_as_resolved": "0.65 eV"}}, "failed": {"barrier for electrons": "an error in a change of 1.63 eV, against a bar of 0.50 and 1.60 for predicting no change"}}, "known_limit": "Against 12 measured cases on GaN and SiC, ten of this method's conduction edges were within about 0.8 eV, as often high as low. MgO's was about 3 eV too low, and that of an oxide of Al and Ti 1.5 eV too high. So a change in the barrier for electrons between insulators was no better than predicting none.", "caveats": ["By our own rule, a cell is partly crystallised if its cations' strongest Bragg peak is over half a perfect crystal's. Glassy ones have 0.15 to 0.4 of it, and some lie between.", "The hybrid's gaps of these glasses can miss those of real films by about 2 eV either way. Silica's is 9.9 eV against a measured 8.9 (Afanas'ev and Stesmans, 2000), and MgO's barriers on GaN are 2.3 eV for holes and 0.1 for electrons, against a measured 1.2 and 2.8 (Supardan and colleagues, 2019)."], "quench_ps": 14.1, "partly_crystallised": false, "density_g_cm3": 3.057, "optical_permittivity_zz": 3.936, "gap_ev": {"r2scan": 2.963, "hse06": 3.74, "dielectric_dependent_pbe0": 4.506, "dielectric_dependent_pbe0_with_vibrations": 4.409}, "cations": {"Al": {"anions_around": 4.062, "median_bond_angstrom": 1.879}}, "largest_force_left_ev_angstrom": 0.03, "structure_from_learned_potential": {"lattice_angstrom": [[11.45, 0.0, 0.0], [0.0, 11.45, 0.0], [0.0, 0.0, 11.45]], "sites_fractional": [["Al", 0.6824, 0.1868, 0.9759], ["N", 0.6659, 0.3469, 0.052], ["Al", 0.0111, 0.0054, 0.2264], ["Al", 0.5897, 0.8494, 0.7253], ["Al", 0.6642, 0.2723, 0.72], ["O", 0.1448, 0.4278, 0.5257], ["O", 0.6794, 0.956, 0.0464], ["N", 0.845, 0.811, 0.4958], ["O", 0.5676, 0.8328, 0.8751], ["N", 0.1309, 0.3517, 0.0204], ["Al", 0.4645, 0.7528, 0.5559], ["N", 0.3275, 0.7957, 0.649], ["Al", 0.4511, 0.162, 0.3166], ["Al", 0.8334, 0.9772, 0.0231], ["Al", 0.8569, 0.6763, 0.4139], ["N", 0.499, 0.5702, 0.2911], ["Al", 0.3663, 0.6574, 0.3509], ["Al", 0.8681, 0.2129, 0.1659], ["Al", 0.5761, 0.9246, 0.1602], ["N", 0.5439, 0.0328, 0.2707], ["Al", 0.2326, 0.0491, 0.4732], ["Al", 0.0519, 0.3903, 0.1615], ["O", 0.3054, 0.0262, 0.8446], ["N", 0.1902, 0.6484, 0.3512], ["Al", 0.502, 0.6953, 0.9284], ["Al", 0.0311, 0.5371, 0.9602], ["N", 0.4142, 0.3837, 0.9453], ["Al", 0.4328, 0.2547, 0.0551], ["Al", 0.1431, 0.9996, 0.876], ["N", 0.8166, 0.769, 0.9756], ["Al", 0.8288, 0.7797, 0.1627], ["N", 0.937, 0.9056, 0.1269], ["N", 0.0275, 0.1633, 0.1873], ["N", 0.3212, 0.0772, 0.6035], ["N", 0.54, 0.8595, 0.4742], ["Al", 0.041, 0.1989, 0.3458], ["N", 0.5721, 0.4658, 0.5504], ["Al", 0.9917, 0.6069, 0.7265], ["N", 0.5181, 0.1419, 0.9696], ["N", 0.6833, 0.8169, 0.2418], ["N", 0.118, 0.8563, 0.9347], ["Al", 0.0889, 0.3035, 0.86], ["O", 0.7015, 0.6585, 0.4166], ["O", 0.3893, 0.6288, 0.4981], ["N", 0.7418, 0.2649, 0.5843], ["N", 0.5439, 0.1867, 0.4521], ["N", 0.0918, 0.1387, 0.9284], ["N", 0.8181, 0.6306, 0.7241], ["Al", 0.6513, 0.5612, 0.7142], ["Al", 0.1862, 0.7667, 0.5822], ["Al", 0.6647, 0.8144, 0.9875], ["N", 0.8978, 0.983, 0.8714], ["N", 0.4026, 0.9384, 0.0989], ["Al", 0.6844, 0.8328, 0.4078], ["Al", 0.7879, 0.6267, 0.8982], ["Al", 0.182, 0.6053, 0.191], ["O", 0.9211, 0.727, 0.2781], ["Al", 0.6573, 0.1003, 0.3563], ["Al", 0.3774, 0.7883, 0.1337], ["Al", 0.792, 0.4534, 0.0824], ["N", 0.5135, 0.9929, 0.7051], ["Al", 0.6161, 0.5321, 0.4065], ["N", 0.6229, 0.5926, 0.8959], ["Al", 0.4141, 0.4817, 0.5466], ["N", 0.3601, 0.8084, 0.303], ["N", 0.6966, 0.4079, 0.7916], ["O", 0.1582, 0.1879, 0.4504], ["Al", 0.1452, 0.1942, 0.0664], ["Al", 0.0862, 0.563, 0.4609], ["O", 0.7335, 0.1901, 0.2521], ["N", 0.7045, 0.14, 0.8121], ["N", 0.9347, 0.5331, 0.3944], ["Al", 0.3866, 0.0467, 0.9878], ["Al", 0.9186, 0.5779, 0.2289], ["N", 0.0439, 0.5506, 0.1344], ["Al", 0.9323, 0.1363, 0.9107], ["Al", 0.1741, 0.4447, 0.6812], ["N", 0.8269, 0.1428, 0.0328], ["N", 0.1544, 0.935, 0.2233], ["O", 0.1203, 0.3455, 0.2973], ["O", 0.7375, 0.8846, 0.7067], ["N", 0.4748, 0.2933, 0.214], ["N", 0.8905, 0.372, 0.1935], ["Al", 0.2367, 0.1418, 0.7213], ["Al", 0.8352, 0.7772, 0.6517], ["N", 0.9048, 0.0496, 0.6055], ["Al", 0.9603, 0.8258, 0.8784], ["N", 0.7656, 0.5918, 0.1655], ["Al", 0.2713, 0.4464, 0.0085], ["Al", 0.545, 0.11, 0.8119], ["N", 0.3569, 0.6982, 0.8798], ["Al", 0.3599, 0.9472, 0.7005], ["Al", 0.2935, 0.0191, 0.1945], ["Al", 0.4503, 0.9309, 0.3641], ["O", 0.7383, 0.9924, 0.4162], ["Al", 0.8543, 0.3939, 0.3579], ["N", 0.0336, 0.4546, 0.7743], ["N", 0.2985, 0.1497, 0.0876], ["Al", 0.41, 0.4355, 0.261], ["Al", 0.3795, 0.3502, 0.7811], ["O", 0.9317, 0.2643, 0.8253], ["Al", 0.8722, 0.1974, 0.5532], ["Al", 0.8015, 0.0218, 0.7467], ["Al", 0.631, 0.324, 0.4895], ["O", 0.2943, 0.4876, 0.1638], ["N", 0.3391, 0.4909, 0.6919], ["N", 0.2203, 0.2941, 0.7576], ["Al", 0.6398, 0.3177, 0.2162], ["Al", 0.5953, 0.4361, 0.9274], ["N", 0.5431, 0.692, 0.682], ["Al", 0.4772, 0.1286, 0.5945], ["O", 0.9712, 0.0446, 0.3702], ["Al", 0.6209, 0.6651, 0.2017], ["N", 0.1437, 0.902, 0.4971], ["O", 0.9744, 0.8312, 0.7102], ["O", 0.3498, 0.4003, 0.4109], ["O", 0.926, 0.2681, 0.4265], ["N", 0.6908, 0.3964, 0.3521], ["Al", 0.3798, 0.6531, 0.7333], ["N", 0.5336, 0.7387, 0.0838], ["O", 0.0114, 0.6714, 0.8696], ["N", 0.0943, 0.6401, 0.6041], ["Al", 0.1959, 0.8243, 0.3379], ["O", 0.1876, 0.5569, 0.9407], ["O", 0.1268, 0.028, 0.7223], ["Al", 0.0345, 0.9522, 0.6287], ["Al", 0.2159, 0.713, 0.942], ["Al", 0.103, 0.8486, 0.0958], ["N", 0.225, 0.7319, 0.1047], ["N", 0.3328, 0.0543, 0.3496], ["Al", 0.2078, 0.3365, 0.4226], ["Al", 0.8768, 0.9659, 0.4644], ["N", 0.4938, 0.2412, 0.7182], ["N", 0.8719, 0.4942, 0.9497], ["Al", 0.8652, 0.4064, 0.8149]]}, "structure_after_r2scan": {"lattice_angstrom": [[11.197, 0.02, 0.222], [0.02, 11.544, 0.19], [0.222, 0.19, 11.619]], "sites_fractional": [["Al", 0.6829, 0.1884, 0.973], ["N", 0.666, 0.3463, 0.0527], ["Al", 0.0077, 0.0033, 0.2268], ["Al", 0.5919, 0.8495, 0.7268], ["Al", 0.6664, 0.278, 0.7164], ["O", 0.1378, 0.4261, 0.5288], ["O", 0.6775, 0.959, 0.0417], ["N", 0.8459, 0.8041, 0.4967], ["O", 0.5754, 0.8277, 0.8746], ["N", 0.1317, 0.3525, 0.0196], ["Al", 0.4665, 0.7513, 0.5576], ["N", 0.3261, 0.7954, 0.6528], ["Al", 0.4486, 0.1607, 0.3191], ["Al", 0.8354, 0.9808, 0.0241], ["Al", 0.8543, 0.6723, 0.4151], ["N", 0.4959, 0.5693, 0.2886], ["Al", 0.3655, 0.6579, 0.3522], ["Al", 0.8685, 0.2129, 0.1627], ["Al", 0.5746, 0.9334, 0.1607], ["N", 0.5445, 0.035, 0.2706], ["Al", 0.2328, 0.0504, 0.4776], ["Al", 0.0552, 0.3927, 0.1616], ["O", 0.3044, 0.0283, 0.8464], ["N", 0.1888, 0.6472, 0.3485], ["Al", 0.5043, 0.693, 0.931], ["Al", 0.0342, 0.5367, 0.9606], ["N", 0.4167, 0.383, 0.9426], ["Al", 0.4312, 0.2536, 0.0567], ["Al", 0.1354, 0.0011, 0.8783], ["N", 0.8185, 0.7705, 0.98], ["Al", 0.8264, 0.7793, 0.1613], ["N", 0.9345, 0.9077, 0.1282], ["N", 0.0267, 0.16, 0.1865], ["N", 0.3222, 0.0761, 0.6042], ["N", 0.5367, 0.8623, 0.4731], ["Al", 0.0439, 0.193, 0.3414], ["N", 0.5627, 0.4556, 0.5374], ["Al", 0.9962, 0.6096, 0.731], ["N", 0.5181, 0.1454, 0.9664], ["N", 0.6754, 0.8161, 0.2375], ["N", 0.118, 0.8558, 0.9379], ["Al", 0.0917, 0.3058, 0.8624], ["O", 0.6961, 0.6571, 0.4156], ["O", 0.3887, 0.6334, 0.4982], ["N", 0.7392, 0.2658, 0.5783], ["N", 0.5436, 0.181, 0.4501], ["N", 0.0918, 0.1418, 0.929], ["N", 0.8229, 0.6358, 0.7333], ["Al", 0.6607, 0.5723, 0.7334], ["Al", 0.1833, 0.769, 0.5879], ["Al", 0.6622, 0.8177, 0.9917], ["N", 0.9025, 0.9855, 0.8712], ["N", 0.408, 0.9423, 0.1005], ["Al", 0.6817, 0.8294, 0.4022], ["Al", 0.793, 0.63, 0.9075], ["Al", 0.1836, 0.6061, 0.1905], ["O", 0.9164, 0.725, 0.2762], ["Al", 0.6576, 0.0951, 0.3561], ["Al", 0.379, 0.7917, 0.1347], ["Al", 0.7912, 0.4543, 0.0865], ["N", 0.517, 0.994, 0.7081], ["Al", 0.6136, 0.5279, 0.401], ["N", 0.626, 0.5898, 0.9002], ["Al", 0.4078, 0.484, 0.5437], ["N", 0.3617, 0.8089, 0.3017], ["N", 0.6979, 0.41, 0.7899], ["O", 0.1544, 0.1874, 0.4527], ["Al", 0.1418, 0.1937, 0.0644], ["Al", 0.0834, 0.5633, 0.4616], ["O", 0.7336, 0.1885, 0.2521], ["N", 0.7104, 0.1434, 0.8104], ["N", 0.9314, 0.5288, 0.3928], ["Al", 0.3848, 0.0493, 0.9876], ["Al", 0.9161, 0.5785, 0.2296], ["N", 0.045, 0.5522, 0.134], ["Al", 0.9306, 0.1397, 0.9054], ["Al", 0.1743, 0.4432, 0.6804], ["N", 0.8276, 0.1443, 0.0321], ["N", 0.1531, 0.9312, 0.2217], ["O", 0.1222, 0.34, 0.2942], ["O", 0.7435, 0.8855, 0.7081], ["N", 0.4686, 0.2919, 0.2142], ["N", 0.8911, 0.37, 0.1912], ["Al", 0.2396, 0.142, 0.7244], ["Al", 0.8414, 0.7779, 0.6529], ["N", 0.903, 0.0471, 0.6025], ["Al", 0.9618, 0.8254, 0.8801], ["N", 0.7643, 0.5922, 0.1648], ["Al", 0.2742, 0.4482, 0.0084], ["Al", 0.5477, 0.1112, 0.8106], ["N", 0.3612, 0.7006, 0.8775], ["Al", 0.3601, 0.9458, 0.702], ["Al", 0.2928, 0.02, 0.1959], ["Al", 0.4474, 0.93, 0.3633], ["O", 0.7425, 0.9847, 0.4086], ["Al", 0.8528, 0.389, 0.3541], ["N", 0.0382, 0.4595, 0.7801], ["N", 0.2963, 0.1489, 0.0876], ["Al", 0.4061, 0.4355, 0.2611], ["Al", 0.3818, 0.3502, 0.7794], ["O", 0.9343, 0.2701, 0.8254], ["Al", 0.8691, 0.1928, 0.5461], ["Al", 0.8043, 0.0215, 0.7479], ["Al", 0.6254, 0.3197, 0.4837], ["O", 0.2953, 0.4873, 0.1599], ["N", 0.3377, 0.4934, 0.6928], ["N", 0.2227, 0.2936, 0.7551], ["Al", 0.637, 0.314, 0.2158], ["Al", 0.5949, 0.4334, 0.9293], ["N", 0.5486, 0.692, 0.6821], ["Al", 0.4812, 0.1267, 0.5963], ["O", 0.9756, 0.0399, 0.3709], ["Al", 0.6154, 0.6645, 0.1991], ["N", 0.1439, 0.9039, 0.502], ["O", 0.9806, 0.8328, 0.711], ["O", 0.3419, 0.4039, 0.4099], ["O", 0.9244, 0.2623, 0.4183], ["N", 0.6874, 0.3934, 0.3444], ["Al", 0.3811, 0.6512, 0.7361], ["N", 0.5315, 0.7353, 0.0805], ["O", 0.0146, 0.6731, 0.8699], ["N", 0.0917, 0.6402, 0.5997], ["Al", 0.1947, 0.8242, 0.3386], ["O", 0.1919, 0.5601, 0.9435], ["O", 0.124, 0.032, 0.7261], ["Al", 0.0384, 0.9574, 0.6312], ["Al", 0.2185, 0.7148, 0.9452], ["Al", 0.103, 0.8484, 0.0978], ["N", 0.228, 0.7339, 0.1041], ["N", 0.3276, 0.0521, 0.3481], ["Al", 0.199, 0.3366, 0.4238], ["Al", 0.8788, 0.9594, 0.4671], ["N", 0.4948, 0.2393, 0.7165], ["N", 0.8728, 0.4943, 0.9526], ["Al", 0.8681, 0.411, 0.8195]]}, "run_times": ["r²SCAN and HSE06 on the channel's crystal in our DFT code (4 atoms): 11 s on 16 vCPUs (Intel Xeon).", "melt and quench of the insulator on the channel with PET-MAD, 10 runs (322 atoms): 879 to 2,201 s each on 16 vCPUs (AMD EPYC, Intel Xeon).", "r²SCAN relaxation of the stack in our DFT code, 10 runs (412 atoms): 277 to 486 s each on 16 vCPUs (AMD EPYC, Intel Xeon).", "melt, quench and vibrations of the glass with PET-MAD, on its energy's gradient, 6 runs (135 atoms): 4,483 to 4,625 s each on 4 vCPUs (AMD EPYC).", "r²SCAN relaxation of the glass in our DFT code, 6 runs (135 atoms): 66 to 176 s each on 16 vCPUs (AMD EPYC).", "levels of the glass in our DFT code, once with HSE06 and twice with dielectric-dependent PBE0, 6 runs (135 atoms): 134 to 224 s each on 16 vCPUs (AMD EPYC, Intel Xeon)."]}